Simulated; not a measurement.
{"formula": "FeCr2O4", "space_group": "I4_1/amd", "property": "electric field gradients and quadrupole couplings", "method": {"name": "r²SCAN+U (U = 2.5 eV on Fe and 1 eV on Cr)", "program": "dft", "known_error": "In our tests on 74 crystals, none a known magnet or with a U, 83 quadrupole couplings lay typically 10% from the measured ones, but small ones can be far off, and in four salts with nearly degenerate d orbitals Fe's Mössbauer splittings were mostly 1.6 to 3 times too large."}, "notes": ["The gradients are for atoms at rest. Vzz is the tensor's principal value of largest size. A coupling is the size of eQVzz/h, for the isotope's tabulated quadrupole moment Q (Stone, IAEA, INDC(NDS)-0833, 2021).", "The gradients are those of the magnetic state, whose order, uneven filling of the orbitals or slight distortion can give a site a gradient or an asymmetry that the structure's symmetry forbids. Where it makes a site's atoms differ, the largest is given. An NQR line leaves out the hyperfine field of that order, which would split it.", "The remaining notes are on the crystal's structure and ground state.", "In our tests on oxides, the gap in r²SCAN with a U missed measured ones by 0.5 eV on average, and was about as often too wide as too narrow.", "r²SCAN+U can choose the wrong magnetic order, or give one to a crystal that really has none.", "With a U, an order of the d orbitals can distort a crystal far more than it really does."], "caution": "Some of these results are doubtful; see the notes after them.", "values": {"sites": {"Fe": {"Vzz_1e21_V_per_m2": 19.2, "asymmetry": 0.0}, "Cr": {"Vzz_1e21_V_per_m2": -1.79, "asymmetry": 0.37, "isotope": "53Cr", "quadrupole_coupling_size_MHz": 6.48, "highest_NQR_line_MHz": 3.31}, "O": {"Vzz_1e21_V_per_m2": -0.67, "asymmetry": 0.93, "Vzz_axis": "at right angles to c", "isotope": "17O", "quadrupole_coupling_size_MHz": 0.415, "highest_NQR_line_MHz": 0.111}}}, "structure": {"origin_choice": 2, "cell": {"a": 5.895, "c": 8.522}, "sites": [["Fe", "4a", 0, 0.75, 0.125], ["Cr", "8d", 0, 0, 0.5], ["O", "16h", 0, 0.0228, 0.2658]], "relaxed_in": "r²SCAN+U (U = 2.5 eV on Fe and 1 eV on Cr)", "starting_structure": "a measured one from the Crystallography Open Database"}, "ground_state": {"method": "r²SCAN+U", "program": "dft", "energy_above_hull_meV_per_atom": 0, "magnetic_order": "ferrimagnetic"}, "notes_on_the_results": {"notes": ["By Löwdin's projections, O's p orbital along the axis of Vzz holds 1.71 electrons, and the two across it 1.71 each on average. These counts move charge from anions to cations, so they compare only between sites with like neighbours, and to about 0.03 electron. So small an imbalance says little about the gradient.", "Where the asymmetry is near 1, Vzz's sign and axis say little.", "The remaining notes are on the crystal's structure and ground state.", "The crystal's relaxation began in space group Fd-3m with 14 atoms in the primitive cell, and didn't keep that symmetry.", "Learned potentials relaxed some other structures of this formula and put them higher, and DFT didn't calculate them, so one may still be lower.", "The lowest calculated mixture of competing phases rests on the fitted energy of Fe, with which that metal's compounds are usually off by 0.1 eV for each of its atoms, and seldom by over 0.3. Alloys and other metal-rich compounds of Fe are left out in r²SCAN+U, and one of them might lower the mixture.", "The electrons with a U may settle in several states, and this is the lowest that a search found in this cell."]}, "run_times": {"this_property": ["r²SCAN+U single point with electric field gradients (14 atoms, 245 k-points, spin-polarised): 20 s on 4 vCPUs (AMD EPYC).", "r²SCAN+U single point (14 atoms, 245 k-points, spin-polarised): 23 s on 4 vCPUs (AMD EPYC).", "Together these used 2.9 vCPU-minutes."]}}